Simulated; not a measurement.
{"formula": "Ca2MgRh4Ge3", "space_group": "P-4m2", "property": "surface energy and work function", "of": {"face": "(0 0 1)", "terminations": ["half a plane of Ca, with Ge at 1.25 Å beneath it as cut", "half a plane of Ca, with Rh at 1.19 Å beneath it as cut"]}, "method": {"name": "r²SCAN on a slab", "program": "dft", "known_error": "In our r²SCAN tests, work functions were 0.2 eV too low on average and up to 0.7 (37 faces of 16 crystals), and five elements' mean surface energies within 21% of measurement; compounds' are untested."}, "notes": ["The surface stress is rough: in our test on one face of a metal, it went from 0.8 to 1.9 N/m with the mesh and the thickness.", "The cut leaves half of one plane on each side, and a face that ends in a whole plane can have very different values.", "The cut breaks 23.2 Ca–Rh (3.17 to 3.29 Å), 17.4 Ca–Ge (3.19 to 3.38 Å), 5.8 Ca–Mg (3.38 Å) and 5.8 Rh–Ge (2.44 Å) bonds per nm², for the two new faces together.", "The slab's two sides differ, so its energy and stress are their means, and any pair of numbers is in the order of the terminations.", "The slab is bare and stoichiometric. A learned potential (PET-OMat) chose its cut and starting positions, from which r²SCAN relaxed it, with its middle held. A reconstruction may have been missed, and no other thickness was tried."], "structure": {"cell": {"a": 4.152, "c": 10.452}, "sites": [["Ca", "2g", 0, 0.5, 0.2555], ["Mg", "1a", 0, 0, 0], ["Rh", "1c", 0.5, 0.5, 0.5], ["Rh", "1d", 0, 0, 0.5], ["Rh", "2g", 0, 0.5, 0.8581], ["Ge", "1b", 0.5, 0.5, 0], ["Ge", "2g", 0, 0.5, 0.6245]], "relaxed_in": "r²SCAN", "starting_structure": "a calculated one from the Alexandria database", "slab": {"atoms": 20, "thickness_A": 10.5, "surface_cell": {"a": 4.15, "b": 8.3, "gamma": 90.0}}}, "values": {"mean_surface_energy_J_per_m2": 1.33, "work_function_eV": [2.64, 3.18], "mean_tensile_surface_stress_averaged_over_directions_N_per_m": 1.1, "outer_atoms_move_out_from_slab_middle_A": [{"Ca": -0.38}, {"Ca": -0.26}]}, "ground_state": {"method": "r²SCAN", "program": "dft", "energy_above_hull_meV_per_atom": 16, "magnetic_order": "none"}, "notes_on_the_results": {"notes": ["Another cut of this face gives 1.31 J/m², as the mean of its two sides."]}, "run_times": {"this_property": ["The learned potential PET-OMat, first guess at the structure, which DFT may not use (10 atoms): 7 s on 4 vCPUs (AMD EPYC).", "The learned potential PET-OMat, screening and relaxations of candidate slabs, 3 runs (at most 112 atoms): from 28 s (1 face) to 6.4 min (13 faces) on 16 vCPUs (AMD EPYC), summing to 8.0 min.", "r²SCAN relaxation in a fixed cell, 5 runs (cell with vacuum): from 8 s (10 atoms, 81 k-points, 4 steps) to 3.7 min (30 atoms, 36 k-points, 5 steps) on 16 vCPUs, summing to 8.0 min.", "r²SCAN single point (10 atoms, 196 k-points, cell with vacuum): 72 s on 4 vCPUs (Intel Xeon).", "r²SCAN single point, 8 runs: from 10 s (10 atoms, 1,372 k-points) to 2.0 min (30 atoms, 84 k-points, cell with vacuum) on 16 vCPUs, summing to 9.4 min.", "Together these used 6.9 vCPU-hours.", "These runs were for 5 cuts of its faces together."]}}